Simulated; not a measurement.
{"step": "AlH2(Cp)* → AlH(Cp)* + H*", "abbreviations": {"Cp": "cyclopentadienyl, C5H5"}, "face": "NiAl(100)", "about": "Part of a network of reactions for the thermal atomic layer deposition of NiAl on itself. The slab was cut from the crystal at rev-vdW-DF2's lattice (a = 2.881 Å), and is 8.6 Å thick, with its lowest 57% of atoms held and Al outermost. In rev-vdW-DF2 its surface energy is 26% above that of the lowest face that was tried, (110), at chemical potentials midway between those of the film's equilibria with its two neighbouring solids. In rev-vdW-DF2's tests of this slab with Cl, CO and an adatom, a finer k-mesh than the energies' moved an energy of adsorption by up to 0.02 eV (1.4%), a wider cell (where the site was the same) by 0.007 eV (0.4%), and more held layers by 0.03 eV (1.9%), where the percentages are of those energies' mean size.", "method": "Plane-wave PAW DFT in our DFT code. rev-vdW-DF2 made the structures and vibrations, from starts that learned potentials proposed, and r²SCAN+rVV10, optB88-vdW and RPBE are single points on those structures. optB88-vdW is close kin to rev-vdW-DF2, so their agreement shows little, and RPBE has no dispersion, so it binds large fragments too weakly. A star marks what is adsorbed. Each fragment is alone in its cell on a clean face, where a film that grows is crowded and rough. Energies are electronic, with no zero-point energy unless they say so. The slab is Al48Ni36, with its lowest 48 atoms held, in a cell of 1.00 nm² by 25 Å, with a dipole correction. Its k-mesh is 2×2 shifted for structures and 3×3 shifted for energies, which are extrapolated from a Gaussian smearing of 0.2 eV. Each energy had a search for lower electronic states. rev-vdW-DF2's also tested for a magnet, and the other methods have spin only where it found one. Wavenumbers are with the slab held still, so by the reduced mass the stretch of a bond to one of its atoms is too low, by up to about half where that atom is much the lighter. Reactants and products are each at their lowest found, and apart, from runs that aren't among those timed here. Free molecules and solids were relaxed in rev-vdW-DF2 too, in cells and meshes of their own, and each method has one cutoff for them and the slab. Atoms count as bonded within 1.22 times the sum of their covalent radii plus 0.1 Å, and hollows of different stacking aren't told apart.", "search": "The learned potential PET-MAD began 18 scans and 40 guesses with the bonds half made, and refined the lowest, which it also tried at 24 other places. Another learned potential climbed from 32 copies of the lowest tops. DFT tried 2 of the lowest paths, and a lower one may exist. Moves between sites and conformers are taken to be faster than the step. One calculator jumped between all these structures, which is the likely cause of any warning on its trajectory's energy.", "known_errors": ["Against 15 barriers of small molecules on Ru, Rh, Ir and NiAl, derived from measurements (three are those of functionals that match molecular beams, one of them RPBE), the mean absolute error was 0.41 eV (46% of the mean size) in rev-vdW-DF2, 0.50 (55%) in r²SCAN+rVV10, 0.35 (39%) in optB88-vdW and 0.16 (18%) in RPBE. On average rev-vdW-DF2 put the 7 from the gas 0.56 eV (77%) too low, the 5 splittings on the surface 0.29 eV (31%) too low and the 3 recombinations 0.28 eV (22%) too high. In rev-vdW-DF2, 29 differences between them of over 0.2 eV (0.87 on average) were 58% off, and 86% had the right sign. So rev-vdW-DF2 missed our pass mark (0.2 eV and 25%, with differences under 50% off and 85% right in sign). RPBE met it. Trends between faces are barely tested. No measured case had a halogen, a precursor or a large ligand, or was on Mo or a silicide.", "In all 26 whole reactions that were checked against tabulated enthalpies (of metal halides, carbonyls and RuO₄), all four methods put the way from the gaseous precursor to the film too far uphill, by a mean 1.6 to 1.9 eV a molecule (47% to 57% of the mean size). Their spread doesn't show this error, and how it's shared among the steps is unknown.", "A random 162 steps were searched again on PET-MAD alone, about three times as hard and from another seed. In rev-vdW-DF2 its top was over 0.1 eV lower (about 14% of a typical barrier) in 24, and that much higher in 11. Only 10 of the lower ones were converged saddles that lead to the products, and those were at most 0.5 eV lower.", "As a test of the program alone, VASP made r²SCAN+rVV10 single points on the same structures for 1099 steps of smaller fragments without spin. Its barriers differed from our DFT code's by a mean 0.004 eV (0.6% of their mean size), and by at most 0.03."], "outcome": "The top is a saddle that was converged on DFT's forces, with a negative curvature along its mode. DFT relaxations from its two sides gave the structures before and after it. Those could stop at 0.05 eV/Å, so either may be a shelf and no true minimum.", "top_above_the_reactants_eV": {"rev-vdW-DF2": 0.67, "r²SCAN+rVV10": 0.74, "optB88-vdW": 0.69, "RPBE": 0.68, "range": "0.07 eV, 10% of their mean size (0.07 eV without RPBE)"}, "top_above_the_free_molecule_eV": {"rev-vdW-DF2": -2.77, "r²SCAN+rVV10": -3.01, "optB88-vdW": -2.75, "RPBE": -1.42, "range": "1.59 eV, 64% of their mean size (0.26 eV without RPBE)", "signs": "agree"}, "reaction_energy_eV": {"rev-vdW-DF2": -0.07, "r²SCAN+rVV10": 0.02, "optB88-vdW": -0.1, "RPBE": -0.06, "range": "0.12 eV, of values near zero (0.12 eV without RPBE)", "signs": "too near zero to tell"}, "rates": {"about": "By transition-state theory, at kT/h over the highest in free energy of the top and the two sides, with no tunnelling, diffusion or count of equivalent paths. Where two fragments meet, a constant is per site, and is to be multiplied by both coverages. The adsorbate's atoms vibrate harmonically on a rigid slab, with imaginary modes and those under 50 cm⁻¹ raised to that, which understates the entropy of what is loosely bound.", "°C": [200, 300, 400], "forward": {"rev-vdW-DF2_zero_point_change_to_the_top_eV": -0.09, "rev-vdW-DF2_prefactor_over_the_top_at_300_°C_per_s": "1.8e+13", "log10_rate_constant_per_s": {"rev-vdW-DF2": [7.0, 8.1, 9.0], "r²SCAN+rVV10": [6.2, 7.5, 8.4], "optB88-vdW": [6.7, 7.9, 8.8], "RPBE": [6.9, 8.1, 8.9], "range": [0.8, 0.6, 0.6], "range_without_RPBE": [0.8, 0.6, 0.6]}}, "backward": {"rev-vdW-DF2_zero_point_change_to_the_top_eV": -0.05, "rev-vdW-DF2_prefactor_over_the_top_at_300_°C_per_s": "7.8e+12", "log10_rate_constant_per_s": {"rev-vdW-DF2": [5.5, 6.8, 7.7], "r²SCAN+rVV10": [5.7, 7.0, 7.9], "optB88-vdW": [4.9, 6.3, 7.3], "RPBE": [5.5, 6.8, 7.8], "range": [0.8, 0.7, 0.6], "range_without_RPBE": [0.8, 0.7, 0.6]}}, "from_the_gas": {"about": "Of an ideal gas that is trapped at every collision, and then either leaves or takes this step, on 15 sites a nm².", "collisions_per_site_and_s_at_10_Pa": [8300.0, 7600.0, 7000.0], "log10_chance_per_collision": {"rev-vdW-DF2": [0.0, 0.0, 0.0], "r²SCAN+rVV10": [0.0, 0.0, 0.0], "optB88-vdW": [0.0, 0.0, 0.0], "RPBE": [0.0, 0.0, 0.0], "range": [0.0, 0.0, 0.0], "range_without_RPBE": [0.0, 0.0, 0.0]}}}, "in_rev-vdW-DF2": {"apart": {"AlH2(Cp)*": "Al to 4 Al and 1 Ni; C to 1 Al (×4); H to 1 Al (×2)", "AlH(Cp)*": "Al to 4 Al; C to 1 Al (×4); H to 1 Al", "H*": "H to 1 Al"}, "along_the_path": {"before": {"eV_against_the_top_on_the_structures_mesh": -0.68, "parting_Al1–H13_Å": 1.75, "bonded": "Al to 4 Al and 1 Ni; C to 1 Al (×4); H to 1 Al (×2)"}, "top": {"eV_against_the_top_on_the_structures_mesh": 0.0, "parting_Al1–H13_Å": 2.76, "bonded": "Al to 4 Al and 1 Ni; C to 1 Al (×4); H to 1 Al (×2)"}, "after": {"eV_against_the_top_on_the_structures_mesh": -0.56, "parting_Al1–H13_Å": 4.21, "bonded": "Al to 4 Al; C to 1 Al (×4); H to 1 Al (×2)"}}, "at_the_top": {"bonds_to_the_slab_Å": {"Al1–Ni(s)": [2.6], "Al1–Al(s)": [2.64, 2.65, 2.81, 2.83], "C2–Al(s)": [2.04], "C4–Al(s)": [2.05], "C6–Al(s)": [2.08], "C10–Al(s)": [2.06], "H12–Al(s)": [1.76], "H13–Al(s)": [1.72]}, "own_bonds_Å": {"C2–C4": 1.57, "C4–C6": 1.57, "Al1–C8": 1.96, "C6–C8": 1.54, "C2–C10": 1.56, "C8–C10": 1.54, "Al1–H12": 1.77}, "bader_charge_e": -3.19, "bader_charges_e": {"Al1": 1.5, "C2": -0.61, "C4": -0.61, "C6": -0.62, "C8": -0.63, "C10": -0.6}, "work_function_eV": {"clean": 4.22, "with_it": 4.15}, "d_band_centre_of_the_bonded_atoms_when_clean_eV": -1.98, "largest_move_of_a_slab_atom_Å": 0.42, "wavenumbers_cm-1": "613i 146 164 182 206 230 256 374 412 491 528 534 549 646 662 709 783 827 859 882 912 934 961 976 991 1014 1120 1127 1172 1175 1191 1212 1254 1337 2898 2919 2937 2957 2963", "structure_Å": "Al1 0.00 0.00 1.63; C2 3.66 -1.48 1.87; H3 4.36 -1.51 2.73; C4 2.77 -2.77 1.87; H5 3.03 -3.41 2.72; C6 1.30 -2.25 2.02; H7 0.66 -2.95 2.58; C8 1.41 -0.87 2.68; H9 1.45 -0.89 3.78; C10 2.67 -0.29 2.01; H11 3.10 0.57 2.55; H12 -1.71 -0.44 1.74; H13 -1.22 2.47 1.41; Ni(s) 0.13 -0.04 -0.96; Al(s) 0.68 -2.21 0.04; Al(s) -0.21 2.13 0.06; Al(s) 2.33 0.28 0.06; Al(s) -2.00 -0.58 0.01; Al(s) 4.63 -1.35 0.08; Al(s) 3.04 -3.72 0.07"}}, "notes": ["No barrier was sought between the gas and its adsorbed state."], "notes_on_the_results": {"doubts": ["AlH2(Cp)* has a ring that lies on the slab, and holds its Al by only one carbon, so it's well on the way to splitting.", "AlH(Cp)* has a ring that lies on the slab, and holds its Al by only one carbon, so it's well on the way to splitting."]}, "run_times": ["a search for a fragment's poses with the learned potential PET-MAD (97 atoms): 830 s on 16 vCPUs (AMD EPYC).", "a search for a step's saddles with the learned potential PET-MAD (97 atoms): 590 s on 16 vCPUs (Intel Xeon).", "rev-vdW-DF2 search for a saddle and its ends in our DFT code, with the learned potential PET-MAD choosing the steps (97 atoms): 371 s on 16 vCPUs (AMD EPYC).", "rev-vdW-DF2 relaxation of a slab in our DFT code (84 atoms): 53 s on 16 vCPUs (Intel Xeon).", "rev-vdW-DF2 single point on a slab in our DFT code, with a search for lower electronic states, 3 runs (84 to 97 atoms): 25 to 705 s each on 16 vCPUs (AMD EPYC, Intel Xeon).", "r²SCAN+rVV10 single point on a slab in our DFT code, with a search for lower electronic states, 2 runs (84 to 97 atoms): 184 to 214 s each on 16 vCPUs (Intel Xeon).", "optB88-vdW single point on a slab in our DFT code, with a search for lower electronic states, 2 runs (84 to 97 atoms): 37 to 82 s each on 16 vCPUs (AMD EPYC, Intel Xeon).", "RPBE single point on a slab in our DFT code, with a search for lower electronic states, 2 runs (84 to 97 atoms): 58 to 67 s each on 16 vCPUs (Intel Xeon).", "searches for saddles and their ends with a learned potential, and not DFT (97 atoms): 23 s on one shared H100.", "rev-vdW-DF2 force constants of an adsorbate by finite differences in our DFT code, 3 runs (97 atoms): 297 to 1,000 s each on 16 vCPUs (AMD EPYC, Intel Xeon)."]}